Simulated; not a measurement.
{"formula": "Sr2MgRh4Ge3", "space_group": "P-4m2", "property": "relaxed structure and formation energy", "method": {"name": "r²SCAN", "program": "dft", "known_error": "On alloys and other crystals with few anions or none in our tests, it missed measured formation enthalpies by 0.05 eV per atom and volumes by 1.5% on average. Its competing phases and elements may have used any of our builds. Put on one zero, their energies agreed within 0.13 meV per atom in nine of ten, but about one magnetic run in fifty ended in another state."}, "notes": ["A learned potential took the relaxation's first steps, and DFT finished it. No distortion of lower symmetry was looked for, except any that an order of spins or orbitals brings, so the crystal may be unstable against one.", "The hull is built from a list of measured and predicted phases of these elements, in the same method. Most of those were relaxed by a learned potential and then loosely by DFT, which in a few left the potential's cell as it was.", "In our tests the cohesive energies of 22 transition metals missed by 0.4 eV per atom on average, and a compound carries its elements' errors in proportion.", "The states at the Fermi level are averaged over about 0.1 eV.", "A label such as Rh1 counts that element's sites, in the structure's order.", "The formation energy is relative to fcc Sr (ferromagnetic in r²SCAN, unlike the real metal; the moments lower that metal by about 8 meV per Sr atom), hcp Mg, fcc Rh and diamond Ge.", "Our list of phases has no other structure of this formula, so none was compared."], "values": {"formation_energy_eV_per_atom": -0.736, "energy_above_hull_meV_per_atom": 17, "cohesive_energy_eV_per_atom": 4.61, "band_gap_eV": 0.0, "states_at_fermi_level_per_eV_per_atom": 0.39, "unenhanced_sommerfeld_coefficient_mJ_per_K2_per_mol_of_atoms": 0.91, "density_g_per_cm3": 7.27, "volume_Å3_per_atom": 18.94, "magnetic_order": "none", "dimensions_of_bonding": 3, "is_polar": false, "nearest_neighbours_Å": {"Rh–Ge": 2.48, "Mg–Rh": 2.57, "Sr–Rh": 3.24}, "neighbours": {"Sr": "8 Rh (4 at 3.24 and 4 at 3.35 Å), 6 Ge (4 at 3.27 and 2 at 3.41 Å) and 2 Mg at 3.41 Å [1 more Ge at 3.87 Å]", "Mg": "4 Rh at 2.57 Å, 4 Ge at 3.00 Å and 4 Sr at 3.41 Å [distorted cuboctahedron]", "Rh1 and Rh2": "4 Ge at 2.48 Å, 4 Rh at 3.00 Å and 4 Sr at 3.35 Å", "Rh3": "3 Ge (1 at 2.54 and 2 at 2.57 Å), 2 Mg at 2.57 Å and 4 Sr at 3.24 Å", "Ge1": "4 Rh at 2.57 Å, 4 Mg at 3.00 Å and 4 Sr at 3.41 Å [distorted cuboctahedron]", "Ge2": "5 Rh (4 at 2.48 and 1 at 2.54 Å) and 4 Sr at 3.27 Å [1 more Sr at 3.87 Å]"}, "shortest_distances_of_other_pairs_Å": {"Ge–Ge": 3.94}, "lowest_mixture_of_other_formulas": [{"formula": "SrRh2Ge2", "space_group": "I4/mmm", "share_of_atoms": 0.4, "formation_energy_eV_per_atom": -0.85, "structure_is_from": "the Materials Project"}, {"formula": "SrRhGe", "space_group": "P4/nmm", "share_of_atoms": 0.36, "formation_energy_eV_per_atom": -0.758, "structure_is_from": "OQMD"}, {"formula": "Mg5Rh6Ge", "space_group": "Immm", "share_of_atoms": 0.24, "formation_energy_eV_per_atom": -0.583, "structure_is_from": "Alexandria"}], "energy_above_that_mixture_meV_per_atom": 17}, "structure": {"cell": {"a": 4.239, "c": 10.539}, "sites": [["Sr", "2g", 0, 0.5, 0.2539], ["Mg", "1a", 0, 0, 0], ["Rh", "1c", 0.5, 0.5, 0.5], ["Rh", "1d", 0, 0, 0.5], ["Rh", "2g", 0, 0.5, 0.8619], ["Ge", "1b", 0.5, 0.5, 0], ["Ge", "2g", 0, 0.5, 0.6214]], "relaxed_in": "r²SCAN", "before_relaxation": {"source": "a calculated one from the Alexandria database", "space_group": "P-4m2", "cell": {"a": 4.284, "c": 10.563}, "sites": [["Sr", "2g", 0, 0.5, 0.2542], ["Mg", "1a", 0, 0, 0], ["Rh", "1c", 0.5, 0.5, 0.5], ["Rh", "1d", 0, 0, 0.5], ["Rh", "2g", 0, 0.5, 0.8621], ["Ge", "1b", 0.5, 0.5, 0], ["Ge", "2g", 0, 0.5, 0.6221]]}}, "notes_on_the_results": {"notes": ["No lower state came from starting with parallel or opposed spins."]}, "run_times": {"relaxation_and_ground_state": ["The learned potential PET-MAD, first guess at the structure, which DFT may not use (10 atoms): 12 s on 4 vCPUs (Intel Xeon).", "r²SCAN single point, 8 runs (10 atoms): from 17 s (216 k-points, light settings) to 47 s (196 k-points, spin-polarised, light settings) on 4 vCPUs (AMD EPYC), summing to 3.4 min.", "r²SCAN single point, 4 runs (20 atoms, spin-polarised, light settings): from 18 s (98 k-points) to 31 s (108 k-points) on 16 vCPUs (AMD EPYC), summing to 98 s.", "r²SCAN relaxation (10 atoms, 196 k-points, 5 steps): 39 s on 4 vCPUs (AMD EPYC).", "r²SCAN single point with band energies (10 atoms, 256 k-points, bands at 126 k-points): 16 s on 16 vCPUs (AMD EPYC).", "Together these used 48 vCPU-minutes."]}}